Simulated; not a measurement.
{"formula": "Mg2HgCdSe4", "space_group": "I-42m", "property": "point defect", "of": {"defect": "Cd on Hg's site"}, "method": {"name": "HSE06 supercell at one k-point, with the atoms held where r²SCAN+rVV10 left them after a search in PBEsol, and corrected for its size", "program": "VASP 6.6.1, with our DFT code for the band gap and the permittivities, and pydefect 0.10.1 for the correction"}, "notes": ["Charges from +2 to −2 were calculated, in a supercell of 48 atoms whose images lie 11.3 Å apart. There, at one mean-value k-point, away from Γ, VASP relaxed 16 defect structures with PBEsol, and then, with r²SCAN+rVV10, the best at each charge that the defect held. A relaxation stops, often at its first step in the second functional, once it is predicted to gain under 4 meV more in the first or 8 meV in the second, and that gain is counted. One that runs out of steps may have up to 50 meV left. The size correction (after Kumagai and Oba) uses a static permittivity of 9.5 to 10.3 by axis.", "An electron that might trap itself beside it wasn't sought. Only the nearest neighbours are listed, so longer bonds may be left out.", "The remaining notes are on the crystal's structure and ground state.", "The gap in r²SCAN+rVV10 is typically 20 to 30% too narrow, by our tests.", "With spin–orbit coupling a gap in r²SCAN+rVV10 is usually too narrow, so it needn't be nearer the real one than the gap without."], "values": {"host_band_gap_eV": 1.98, "stable_charges": [0], "transition_levels": []}, "structure": {"cell": {"a": 6.047, "c": 11.946}, "sites": [["Mg", "4d", 0, 0.5, 0.25], ["Hg", "2a", 0, 0, 0], ["Cd", "2b", 0, 0, 0.5], ["Se", "8i", 0.2481, 0.2481, 0.3686]], "relaxed_in": "r²SCAN+rVV10", "starting_structure": "a calculated one from the Alexandria database"}, "ground_state": {"method": "r²SCAN+rVV10", "program": "our DFT code", "energy_above_hull_meV_per_atom": 26, "magnetic_order": "none"}, "notes_on_the_results": {"notes": ["VASP then ran HSE06 on one of the defect's structures and on the perfect cell, with the atoms held. Those are the states that were stable in r²SCAN or might become so, and the hybrid hasn't tested any other charge. The valence-band top is the perfect cell's highest level, moved by r²SCAN's step from its k-point to the true top, and the gap of 2.0 eV is HSE06's by our DFT code. These values leave out spin–orbit coupling, which narrows the ground state's gap by 0.11 eV.", "The defect is neutral at every Fermi level, with no level found in the gap. No positive state was found to be stable in the gap. No negative state was found to be stable in the gap.", "Counting from the valence-band top, the study from r²SCAN+rVV10's energies, in the same gap, has no level in the gap.", "At a charge of 0, it has 4 Se at 2.65 Å, where Hg had 4 Se at 2.67 Å."], "on_the_method": {"known_error": "This sort of defect wasn't checked systematically, but donors' levels deeper than 0.1 eV were 0.3 eV from measured ones on average, and anion vacancies' 0.5 eV."}}, "run_times": {"this_property": ["Our DFT code, r²SCAN single point, 2 runs (8 atoms): 9 s (75 k-points) and 14 s (200 k-points) on 4 vCPUs (AMD EPYC).", "Our DFT code, r²SCAN single point with band energies, 2 runs (8 atoms, 75 k-points): 8 s (bands at 3 k-points) and 26 s (bands at 49 k-points) on 4 vCPUs (AMD EPYC).", "Our DFT code, HSE06 single point with band energies (8 atoms, 75 k-points, bands at 1 k-point): 48 s on 16 vCPUs (AMD EPYC).", "Our DFT code, r²SCAN single point with band energies (8 atoms, 5×5×5 k-mesh, bands at 4 k-points): 7 s on 4 vCPUs (Intel Xeon 6975P-C).", "Our DFT code, r²SCAN DFPT Γ-point phonons, permittivity and Born charges with their ground state (8 atoms, 75 k-points, 7×7×7 k-mesh for the density and further k-points of its own for the field's response): 2.9 min on 4 vCPUs (Intel Xeon Platinum 8488C).", "pydefect, finite-size charge corrections, 15 runs: 2 to 3 s each on 4 vCPUs (AMD EPYC), summing to 33 s.", "Its runs, timed or not, include those on the perfect crystal, and the semilocal search for the defect's structures."]}}